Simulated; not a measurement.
{"title": "H₂(g) + Cl* → H* + HCl(g), at a surface Ga atom on GaP(110)", "sort": "exchange with a surface group", "process": "epitaxy on GaP from the vapour, or its doping, pretreatment or contamination", "equation": "H₂(g) + Cl* → H* + HCl(g)", "surface": "GaP(110): unreconstructed, and the face of cleavage rather than the usual one of growth. It is clean but for the reacting site. The site is two bonded surface atoms (Ga and P), of which the first bears Cl and the second H. The step takes place at the first of those two atoms. In the equation, * marks a group on the surface.", "molecules": ["hydrogen"], "series": [{"series": "exchange with a surface group, as the reaction changes (crystal: GaP; face: (110); cover of the other sites: none; other atom's group: H; at a surface Ga atom)", "what_changes": "the reaction", "here": "H₂(g) + Cl* → H* + HCl(g)"}, {"series": "exchange with a surface group, as the crystal changes (reaction: H₂(g) + Cl* → H* + HCl(g); face: (110); cover of the other sites: none; other atom's group: H)", "what_changes": "the crystal", "here": "GaP, at a surface Ga atom"}, {"series": "exchange with a surface group, as the face changes (reaction: H₂(g) + Cl* → H* + HCl(g); crystal: GaP; cover of the other sites: none; other atom's group: H; at a surface Ga atom)", "what_changes": "the face", "here": "(110)"}], "method": {"slab": "The slab has 5 atomic layers, and was built at the bulk's r²SCAN+rVV10 lattice constants. Its lowest layer is held, as is the underside's ending of H. The top's reconstruction and cover were chosen, and weren't tested against others. For this record DFT relaxed all but the 24 held atoms of the slab's 74 (Ga₃₀P₃₀H₁₃Cl), in a periodic cell of 11.53 by 10.87 Å at 90° (1.25 nm²) that is 25 Å high. Any DFT that went into making the slab beforehand, as for its lattice constants, was done in our DFT code, another plane-wave PAW code.", "dft": "Plane-wave PAW DFT in VASP 6.6.1, with a cutoff of 500 eV, a 2×2 mesh of k-points shifted from Γ by 0.5 and 0.5 of a step, Gaussian smearing of 0.02 eV and a dipole correction. Each gas is one molecule in a box, at the same cutoff. The PAW datasets are VASP's Cl_h, Ga_d, H_GW and P_h, whose projectors are applied in real space on slabs. Structures were converged on r²SCAN+rVV10's own forces, to 0.03 eV/Å unless a doubt says otherwise, by our optimiser, in which a learned potential only chooses the next point. Each energy is then a single point from a fresh start, with its total moment held at a whole number. Where a closed shell on a slab had orbitals that polarise easily, or a narrow gap, a start with opposed moments was tried too, and a triplet if that won, if the gap was narrow or, in r²SCAN+rVV10, if one atom had filled and empty levels close together. A molecule with a small gap was tried at other total moments. Other methods began from r²SCAN+rVV10's moments, and on a slab kept an open shell's total. The lowest state is given, and that search can miss a lower one. The values in HSE06-D3(BJ), rev-vdW-DF2 and RPBE are such single points on r²SCAN+rVV10's structures, and not those methods' own minima or saddles. RPBE has no dispersion term, so can put a state that dispersion binds, as it does a large adsorbed molecule, far too high. Short launches in RPBE start each run, seed its spins, and print the charges of r²SCAN+rVV10's orbitals, which they then hold still. Their energies and forces, of which VASP can warn, aren't used.", "search": "Paths were searched with the potential PET-MAD (PET-MAD-S 1.6, learned from r²SCAN without spin), with D3(BJ) added. From 1 choice of reacting atoms it relaxed 100 poses with the bonds half made, tried to climb from 8 of them to saddles, and drove the bonds from 26 other starts, and found 1 path. One of the lowest paths was then tried in DFT. Each saddle has a negative curvature in DFT, and was followed down on both sides. A lower path, or another reaction altogether, may exist. Any barrier between the gas and the path's start wasn't searched for in DFT.", "zero_point_terms": "They are harmonic, from the vibrations of 8 atoms at and around the reacting bonds, with all the others held. Each is for r²SCAN+rVV10's own states, and needn't suit a method whose value is between others. DFT's are from central differences of 0.03 Å, which soften the turning of an X–H, so that a free H₂'s or HF's reads up to about 200i cm⁻¹. "}, "known_errors": ["This sort of step hasn't been checked against measurements. Where 17 of our saddles' energies from the gas were set against experiments, mostly for small molecules on silicon and metals, r²SCAN+rVV10 was off by 0.38 eV on average (70% of their mean size), and too low in 16. On the same structures the error was 0.30 eV (55%) in rev-vdW-DF2, 0.28 eV (51%) in RPBE. These checks, and any counts of repeated searches, are from calculations in our DFT code, another code. On our DFT code's structures for 81 cases, VASP's barriers and energies differed from that code's by a mean 0.016 eV in r²SCAN+rVV10 (1.4% of their mean size), by 0.009 eV or less in HSE06-D3(BJ) and RPBE (under 1%), and by 0.031 eV in rev-vdW-DF2 (3%). In the 38 quickest of 64 cases that were repeated whole, r²SCAN+rVV10's values differed by a median 0.013 eV (1%). But three of those searches ended with another path or site, and had values up to fourfold, or 1.5 eV, apart.", "In 94 random steps of this kind, a second search with two to four times the tries found a path more than 0.1 eV lower, or one with no barrier, in 6, where barriers averaged 1.0 eV. Six slower ones hadn't ended, and neither search can find a mechanism that wasn't among its routes.", "In our DFT code, a finer k-mesh moved barriers and reaction energies by under 0.01 eV on average (under 1%), and by 0.17 eV at most.", "Energies are electronic ones, extrapolated to no smearing, with no zero-point, thermal or entropy terms and no spin–orbit coupling. They hold for this slab and coverage, and the slab's size wasn't varied for this case."], "doubts": ["Some of these results are doubtful; see the notes after them."], "reacting_bonds": {"site_and_mechanism": "the molecule's H atom bonds to the surface group's Cl atom, and the rest of the molecule stays on the surface", "bonds_to_form": ["H76–Cl74"], "bonds_to_break": ["H75–H76"], "pairs_that_the_search_drew_together": ["H75–Ga5"], "bonds_free_to_break_or_stay": ["Ga5–Cl74"]}, "outcome": "One saddle was found on the path. The path's largest rise is from intermediate 1 to the products apart.", "values": [{"quantity": "barrier, for a part of the step", "definition": "The energy of the saddle less that of the path's start.", "eV": null, "withheld_because": ["The path's saddle is only that of Cl's hop to a like Ga atom, in which H₂ takes no part, so it isn't this step's."]}, {"quantity": "saddle's energy from the gas, for a part of the step", "definition": "The energy of the saddle less that of the reactants apart. It's negative where the saddle lies below the gas's level.", "eV": null, "withheld_because": ["The path's saddle is only that of Cl's hop to a like Ga atom, in which H₂ takes no part, so it isn't this step's."]}, {"quantity": "reverse barrier, for a part of the step", "definition": "The energy of the saddle less that of intermediate 1.", "eV": null, "withheld_because": ["The path's saddle is only that of Cl's hop to a like Ga atom, in which H₂ takes no part, so it isn't this step's."]}, {"quantity": "largest rise", "definition": "Each method's own largest rise from one state to a later one, between the reactants and the products, among the states that it calculated. In r²SCAN+rVV10 it's from intermediate 1 to the products apart.", "eV": {"r²SCAN+rVV10": 1.24, "HSE06-D3(BJ)": 1.25, "rev-vdW-DF2": 1.17, "RPBE": 0.81}, "agreement": "The slab's 3 methods with dispersion span 0.08 eV, or 6% of r²SCAN+rVV10's value.", "zero_point_term_to_add_eV": {"r²SCAN+rVV10": -0.01}}, {"quantity": "adsorption energy", "definition": "The energy of intermediate 1 less that of the reactants apart. It's negative where the gas binds. The value includes a change of the surface's own, in which Ga5–Cl74 parted. But that state lies past the path's highest saddle, so it isn't the one in which the gas first binds. Only places near the reacting sites were searched.", "eV": {"r²SCAN+rVV10": -0.14, "HSE06-D3(BJ)": -0.17, "rev-vdW-DF2": -0.11, "RPBE": 0.05}, "agreement": "The slab's 3 methods with dispersion agree on the sign, and span 0.06 eV, or 43% of r²SCAN+rVV10's value. RPBE, without dispersion, has the opposite sign to r²SCAN+rVV10.", "zero_point_term_to_add_eV": {"r²SCAN+rVV10": 0.07}}, {"quantity": "reaction energy", "definition": "The energy of the products apart less that of the reactants apart. It's negative where the step releases energy. The surface after was relaxed from this path's end, and may not be in its lowest form.", "eV": {"r²SCAN+rVV10": 1.1, "HSE06-D3(BJ)": 1.08, "rev-vdW-DF2": 1.06, "RPBE": 0.8}, "agreement": "The slab's 3 methods with dispersion agree on the sign, and span 0.04 eV, or 4% of r²SCAN+rVV10's value. RPBE, without dispersion, has the same sign as r²SCAN+rVV10.", "zero_point_term_to_add_eV": {"r²SCAN+rVV10": 0.07}}, {"quantity": "reaction energy before anything leaves", "definition": "The energy of the path's end less that of the reactants apart.", "eV": {"r²SCAN+rVV10": 0.57, "HSE06-D3(BJ)": 0.52, "rev-vdW-DF2": 0.6, "RPBE": 0.81}, "agreement": "The slab's 3 methods with dispersion agree on the sign, and span 0.08 eV, or 14% of r²SCAN+rVV10's value. RPBE, without dispersion, has the same sign as r²SCAN+rVV10.", "zero_point_term_to_add_eV": {"r²SCAN+rVV10": 0.1}}, {"quantity": "desorption energy of what leaves", "definition": "The energy of the products apart less that of the path's end. It includes the surface's relaxation afterwards, and no barrier to it was searched for.", "eV": {"r²SCAN+rVV10": 0.53, "HSE06-D3(BJ)": 0.55, "rev-vdW-DF2": 0.46, "RPBE": 0.0}, "agreement": "The slab's 3 methods with dispersion agree on the sign, and span 0.09 eV, or 17% of r²SCAN+rVV10's value.", "zero_point_term_to_add_eV": {"r²SCAN+rVV10": -0.03}}], "notes": ["Where two minima follow each other on the path, the saddle between them wasn't located. They can differ in conformation or in bonding.", "No rate is given, since the barrier or the vibrations that were calculated don't support one.", "HSE06-D3(BJ)'s exact exchange is on VASP's coarser grid (PRECFOCK = Fast). "], "states": {"about": "All of these are r²SCAN+rVV10's, unless a key names another method. An atom's number is its place in the cell, and a bonded neighbour is any atom within about 1.3 times the sum of the covalent radii, which at a saddle can be a mere contact. Energies count from the surface before the step, with any arriving gas far away. An imaginary wavenumber is from DFT's curvature along a direction that the optimiser's model gave, so its size is roughly a lower limit. Stiff vibrations are the harmonic ones above 1300 cm⁻¹, of the atoms around the reacting bonds alone. A slab's gap and edges are those of the whole thin slab at its k-points, surface states and underside included, so they aren't the material's own. Those points omit Γ, so they can overstate even the slab's gap, and serve only to compare states. Where a molecule has no bound empty level, its LUMO is a state of its box. The dipole is the whole cell's, and is positive where its positive end is on top. Bader's charges are from VASP's smooth valence density, in basins that critic2 found, and in tests lay up to 0.23 e from those of our DFT code (about 6% of Si's, and 10% of H's). ", "in_order": [{"state": "the surface before the step", "is": "a minimum", "lengths_Å": {"Ga5–Cl74": 2.18}, "stiff_vibrations_per_cm": [2403], "bonded_neighbours_Å": {"Ga5": "Cl74 2.18, P3 2.33, P17 2.36, P2 2.42", "Cl74": "Ga5 2.18"}, "bader_charges_e": {"Ga5": 1.06, "Cl74": -0.61}, "gap_eV": {"r²SCAN+rVV10": 1.91, "HSE06-D3(BJ)": 2.39}, "band_edges_from_the_vacuum_eV": {"r²SCAN+rVV10": {"highest_filled": -6.01, "lowest_empty": -4.1}, "HSE06-D3(BJ)": {"highest_filled": -6.27, "lowest_empty": -3.87}}, "dipole_e_Å": -0.41}, {"state": "the arriving gas", "is": "a molecule of H₂", "lengths_Å": {"H75–H76": 0.74}, "stiff_vibrations_per_cm": [4395], "bonded_neighbours_Å": {"H75": "H76 0.74", "H76": "H75 0.74"}, "bader_charges_e": {"H75": 0.0, "H76": 0.0}, "homo_lumo_gap_eV": {"r²SCAN+rVV10": 10.86, "HSE06-D3(BJ)": 11.46}}, {"state": "the path's start", "is": "a minimum", "energy_eV": -0.13, "lengths_Å": {"H76–Cl74": 3.32, "H75–H76": 0.75, "H75–Ga5": 4.4, "Ga5–Cl74": 2.19}, "stiff_vibrations_per_cm": [2403, 4253], "bonded_neighbours_Å": {"Ga5": "Cl74 2.19, P3 2.33, P17 2.36, P2 2.42", "Cl74": "Ga5 2.19", "H75": "H76 0.75", "H76": "H75 0.75"}, "bader_charges_e": {"Ga5": 1.06, "Cl74": -0.62, "H75": -0.01, "H76": 0.02, "sum over the atoms from the gas": 0.0}, "gap_eV": {"r²SCAN+rVV10": 1.94, "HSE06-D3(BJ)": 2.42}, "dipole_e_Å": -0.35}, {"state": "the saddle", "is": "a saddle", "lengths_Å": {"H76–Cl74": 3.55, "H75–H76": 0.75, "H75–Ga5": 3.55, "Ga5–Cl74": 2.62}, "angles_deg": {"H75–H76–Cl74": 90, "Ga5–Cl74–H76": 68}, "stiff_vibrations_per_cm": [2411, 4329], "bonded_neighbours_Å": {"Ga5": "P2 2.34, P17 2.34, P3 2.37, Cl74 2.62", "Cl74": "Ga5 2.62, Ga4 2.63", "H75": "H76 0.75", "H76": "H75 0.75"}, "bader_charges_e": {"Ga5": 0.94, "Cl74": -0.62, "H75": -0.02, "H76": 0.01}, "gap_eV": {"r²SCAN+rVV10": 1.92, "HSE06-D3(BJ)": 2.41}, "dipole_e_Å": -0.31, "other_bonds_since_the_reactants": "Ga4–Cl74 formed"}, {"state": "intermediate 1", "is": "a minimum", "energy_eV": -0.14, "lengths_Å": {"H76–Cl74": 3.16, "H75–H76": 0.75, "H75–Ga5": 2.49, "Ga5–Cl74": 4.69}, "stiff_vibrations_per_cm": [2403, 4225], "bonded_neighbours_Å": {"Ga5": "P3 2.28, P17 2.30, P2 2.34", "Cl74": "Ga4 2.19", "H75": "H76 0.75", "H76": "H75 0.75"}, "bader_charges_e": {"Ga5": 0.84, "Cl74": -0.62, "H75": -0.03, "H76": 0.04}, "gap_eV": {"r²SCAN+rVV10": 1.96, "HSE06-D3(BJ)": 2.44}, "dipole_e_Å": -0.35, "other_bonds_since_the_reactants": "Ga4–Cl74 formed"}, {"state": "the path's end", "is": "a minimum", "energy_eV": 0.57, "lengths_Å": {"H76–Cl74": 1.33, "H75–H76": 1.68, "H75–Ga5": 1.59, "Ga5–Cl74": 3.98}, "stiff_vibrations_per_cm": [1722, 2319, 2393], "bonded_neighbours_Å": {"Ga5": "H75 1.59, P3 2.35, P17 2.36, P2 2.41", "Cl74": "H76 1.33, Ga4 2.65", "H75": "Ga5 1.59", "H76": "Cl74 1.33"}, "bader_charges_e": {"Ga5": 0.91, "Cl74": -0.36, "H75": -0.38, "H76": 0.36}, "gap_eV": {"r²SCAN+rVV10": 2.0, "HSE06-D3(BJ)": 2.48}, "dipole_e_Å": -0.09, "other_bonds_since_the_reactants": "Ga4–Cl74 formed"}, {"state": "the surface after the step", "is": "a minimum", "lengths_Å": {"H75–Ga5": 1.55}, "stiff_vibrations_per_cm": [1962, 2396], "bonded_neighbours_Å": {"Ga5": "H75 1.55, P3 2.35, P17 2.37, P2 2.44", "H75": "Ga5 1.55"}, "bader_charges_e": {"Ga5": 0.92, "H75": -0.33}, "gap_eV": {"r²SCAN+rVV10": 1.93, "HSE06-D3(BJ)": 2.41}, "band_edges_from_the_vacuum_eV": {"r²SCAN+rVV10": {"highest_filled": -5.72, "lowest_empty": -3.79}, "HSE06-D3(BJ)": {"highest_filled": -5.97, "lowest_empty": -3.56}}, "dipole_e_Å": -0.19}, {"state": "the leaving gas", "is": "a molecule of HCl", "lengths_Å": {"H76–Cl74": 1.28}, "stiff_vibrations_per_cm": [2978], "bonded_neighbours_Å": {"Cl74": "H76 1.28", "H76": "Cl74 1.28"}, "bader_charges_e": {"Cl74": -0.3, "H76": 0.3}, "homo_lumo_gap_eV": {"r²SCAN+rVV10": 7.79, "HSE06-D3(BJ)": 8.3}}]}, "structures": {"about": "Positions in Å of the reacting groups and the atoms that hold them, with the vacuum along +z. The slab is periodic in its plane, so two bonded atoms may be printed a cell apart. The minima and saddles are r²SCAN+rVV10's.", "the path's start": "P2 3.86 1.36 14.85; P3 7.70 1.08 15.18; Ga4 1.76 2.35 14.56; Ga5 5.94 2.59 14.98; P17 5.78 3.99 13.08; Cl74 5.79 3.77 16.82; H75 9.81 3.96 16.58; H76 9.10 3.74 16.72", "the saddle": "P2 3.84 1.05 14.62; P3 7.63 1.22 15.25; Ga4 2.01 2.48 14.81; Ga5 5.68 2.48 14.81; P17 5.74 4.03 13.07; Cl74 3.85 3.47 16.39; H75 7.23 4.30 17.45; H76 7.09 3.68 17.84", "the path's end": "P2 3.87 1.29 14.77; P3 7.66 1.17 15.21; Ga4 1.81 2.41 14.69; Ga5 5.85 2.65 15.00; P17 5.77 3.99 13.06; Cl74 2.52 3.70 16.90; H75 5.45 3.53 16.26; H76 3.81 3.72 16.60"}, "notes_on_the_results": {"doubts": ["H75–H76 parted between intermediate 1 and the path's end, where no saddle was located, so the saddles given are those of other parts of the step."]}, "run_times": ["relaxations with the learned potential PET-MAD and D3(BJ) (74 atoms): 23 s on 8 vCPUs (Intel Xeon).", "search for the step's paths with the learned potential PET-MAD and D3(BJ) (76 atoms): 2,558 s on 16 vCPUs (Intel Xeon).", "r²SCAN+rVV10 relaxation in VASP, with the learned potential PET-MAD choosing the steps, 5 runs (74 to 76 atoms): 614 to 932 s each on 32 vCPUs (AMD EPYC, Intel Xeon).", "r²SCAN+rVV10 single point in VASP, after a rough start in RPBE, 9 runs (74 to 76 atoms): 402 to 731 s each on 32 vCPUs (AMD EPYC, Intel Xeon).", "r²SCAN+rVV10 relaxation of a molecule in VASP, with the learned potential PET-MAD choosing the steps, 2 runs (2 atoms): 67 to 94 s each on 8 vCPUs (AMD EPYC).", "r²SCAN+rVV10 single point of a molecule in VASP, after a rough start in RPBE, 2 runs (2 atoms): 107 to 133 s each on 8 vCPUs (AMD EPYC, Intel Xeon).", "r²SCAN+rVV10 search for saddles and their ends in VASP, with the learned potential PET-MAD choosing the steps (76 atoms): 13,494 s on 32 vCPUs (AMD EPYC).", "rev-vdW-DF2 single point of a molecule in VASP, after a rough start in RPBE, 2 runs (2 atoms): 34 to 37 s each on 8 vCPUs (AMD EPYC).", "RPBE single point of a molecule in VASP, after a rough start in RPBE, 2 runs (2 atoms): 18 to 19 s each on 8 vCPUs (AMD EPYC).", "HSE06-D3(BJ) single point of a molecule in VASP, after a rough start in RPBE, 2 runs (2 atoms): 21 to 26 s each on 8 vCPUs (AMD EPYC).", "rev-vdW-DF2 single point in VASP, after a rough start in RPBE, 6 runs (74 to 76 atoms): 304 to 347 s each on 32 vCPUs (AMD EPYC, Intel Xeon).", "RPBE single point in VASP, after a rough start in RPBE, 6 runs (74 to 76 atoms): 164 to 660 s each on 32 vCPUs (AMD EPYC).", "HSE06-D3(BJ) single point in VASP, after a rough start in RPBE, 6 runs (74 to 76 atoms): 2,125 to 3,354 s each on 32 vCPUs (AMD EPYC, Intel Xeon).", "r²SCAN+rVV10 force constants by finite differences in VASP, 6 runs (74 to 76 atoms): 5,818 to 8,987 s each on 32 vCPUs (AMD EPYC, Intel Xeon).", "r²SCAN+rVV10 force constants by finite differences in VASP, 2 runs (2 atoms): 195 to 358 s each on 8 vCPUs (AMD EPYC)."]}